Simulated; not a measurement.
{"material": "amorphous Ge₃₇Te₃₈Se₂₅", "family": "selector and phase-change alloys", "design": {"base": "Ge", "second": "Se", "second_percent": 25, "third": "Te", "third_percent": 38, "fourth": null, "fourth_percent": 0}, "nominal_atomic_percent": {"Ge": 37.0, "Se": 25.0, "Te": 38.0}, "method": "One cell of this glass, which learned potentials quenched from the melt and DFT then relaxed. One cell's values scatter about the glass's. The melts were cooled under a load, which was chosen to bring six trial glasses near their measured densities. So fast a quench leaves more disorder than a real glass has, and the composition may really crystallise or unmix. The cells were relaxed in r²SCAN+rVV10 at one k-point, without spin, first by VASP and then more tightly by our DFT code, which moved this cell's atoms by up to 1.06 Å. The density, the neighbours, the spectrum and HSE06's levels are our DFT code's, of the cells as it left them. The moduli, the formation energy and any dielectric constant are VASP's, of the cells as VASP had left them. A cell counts as relaxed if no force is over 0.15 eV/Å. A learned potential proposes how the ions follow a strain or a field, and directions in which it slides are pinned. That can leave one cell's modulus a fifth too high. The moduli are Voigt's averages, an upper bound. Neighbours are counted within 0.4 Å of the sum of their covalent radii but not across four-membered rings, and their means are over the atoms. The mean bond length averages each kind of bond's median. The formation energy is from the elements' crystals and molecules, whose runs had their own cutoff and k-meshes, with no correction. The electrons' responses are plain r²SCAN's. The spectrum is our DFT code's, of independent electrons on a 2×2×2 mesh, with the empty bands raised by HSE06's shift. Tauc's line is fitted where α is 100,000 to 400,000 per cm. The index is at 1550 nm, from that spectrum alone. The index leaves out the defects' absorption, below the Tauc gap or under 0.25 eV in r²SCAN. From that cut up to the foot of the range of Tauc's fit, or to 0.2 eV above the cut if that is higher, ε₂ is capped by a curve of Tauc's form, (1 − cut/E)², which is scaled to meet the spectrum there, so that ε₂ falls to zero with no step. That shape is a choice. The cut, and the share of ε₂ that the cap keeps, are the whole glass's. A nearly gapless cell's index can be a fifth from the others'. In plain r²SCAN this cell's gap is 0.70 eV at Γ, but 0.54 eV on the spectrum's mesh, so a gap at Γ overstates its band gap.", "check_against_measurements": {"summary": "Against measurements on chalcogenide films and glasses, this method's mean error, and its root-mean-square error in a change, were: density 3% low and 4% (32 cases, and 1 with no value); Young's modulus 14% low and 20% (32 cases); index 7% high and 11% (18 cases); dielectric constant κ 4% high and 24% (8 cases, and 2 with no value); Tauc gap 22% low and 29% (27 cases). Over amorphous materials of all sorts, they were 1% high and 2% for 50 bond lengths, and 1% high and 13% for 53 coordination numbers. Between like materials the Tauc gap did no better than predicting no change. There were too few cases to judge dielectric constant κ. No formation energy or thermal conductivity was compared. The check didn't have the cap on the spectrum, or our DFT code's relaxation, spectra and levels, so the errors with those are untested.", "properties": {"density": {"bar": "met", "least_change_taken_as_resolved": "10%"}, "Young's modulus": {"bar": "missed, with an error in a change of 20%, against a bar of 13% and 44% for predicting no change", "least_change_taken_as_resolved": "22%"}, "refractive index": {"bar": "missed, with an error in a change of 11%, against a bar of 3.5% and 22% for predicting no change", "least_change_taken_as_resolved": "13%"}, "mean bond length": {"bar": "missed, with an error in a change of 2.7% among films, against a bar of 2% and 22% for predicting no change", "least_change_taken_as_resolved": "4%"}, "mean coordination number": {"bar": "missed, with an error in a change of 13% (15% among films), against a bar of 10% and 69% for predicting no change", "least_change_taken_as_resolved": "17%"}}, "failed": {"Tauc gap, between like materials": "an error in a change of 29%, against a bar of 9% and 24% for predicting no change"}}, "atoms_in_the_cell": {"Ge": 37, "Se": 25, "Te": 38}, "density_g_per_cm3": 4.996, "youngs_modulus_gpa": null, "mean_coordination": 2.7, "mean_bond_length_angstrom": 2.532, "formation_energy_ev_per_atom": -0.043, "static_dielectric_constant": null, "refractive_index": 3.474, "tauc_gap_ev": null, "bulk_modulus_gpa": null, "shear_modulus_gpa": null, "electronic_dielectric_constant": null, "hse06_gap_between_levels_at_gamma_ev": 1.035, "failures": [], "structure_from_the_learned_potential": {"cubic_cell_side_angstrom": 14.645, "positions_angstrom": {"Ge": [[4.731, 5.431, 0.648], [3.313, 1.026, 3.753], [3.863, 7.794, 11.023], [3.304, 10.418, 11.155], [7.897, 14.359, 6.394], [4.972, 4.413, 7.468], [2.171, 4.904, 13.124], [1.436, 11.36, 2.914], [11.67, 0.38, 9.532], [3.564, 13.565, 10.369], [9.286, 10.702, 7.307], [11.948, 9.589, 12.859], [10.339, 9.675, 3.953], [6.257, 9.803, 9.03], [2.451, 8.731, 5.54], [7.531, 12.956, 14.422], [11.273, 13.681, 12.978], [10.228, 6.249, 12.25], [1.121, 3.195, 1.966], [9.334, 6.012, 2.875], [2.483, 3.117, 9.869], [9.364, 3.441, 5.854], [7.076, 6.603, 9.869], [2.403, 3.23, 5.546], [0.428, 0.639, 11.231], [8.311, 4.964, 0.855], [12.803, 11.543, 4.293], [12.316, 3.376, 3.868], [9.559, 4.244, 13.54], [4.83, 6.854, 6.942], [10.116, 12.114, 11.379], [12.126, 1.499, 12.818], [10.013, 13.153, 7.044], [13.31, 8.89, 6.837], [2.771, 10.598, 0.142], [7.497, 1.528, 14.371], [3.556, 13.547, 6.839]], "Se": [[8.662, 10.091, 9.499], [2.684, 12.644, 1.367], [14.442, 1.855, 13.15], [14.277, 12.919, 3.1], [6.846, 6.528, 14.538], [11.652, 2.474, 10.655], [6.313, 8.402, 11.294], [0.581, 1.701, 9.148], [2.445, 11.112, 5.079], [2.427, 4.483, 7.592], [9.373, 5.981, 10.017], [1.471, 4.635, 3.833], [7.028, 7.689, 7.692], [0.551, 4.817, 0.306], [4.612, 2.702, 4.862], [11.323, 2.997, 14.508], [2.519, 0.066, 12.159], [1.603, 10.935, 12.765], [5.1, 12.081, 11.408], [2.887, 1.667, 1.483], [5.833, 14.569, 13.872], [1.205, 5.001, 10.988], [8.185, 11.461, 12.718], [12.492, 9.553, 2.986], [10.254, 2.179, 4.021]], "Te": [[4.454, 7.52, 4.42], [9.488, 14.534, 0.511], [7.828, 5.284, 4.872], [13.655, 7.805, 13.708], [12.792, 5.882, 11.941], [6.849, 3.037, 1.752], [11.945, 5.846, 3.054], [8.526, 8.497, 2.558], [11.194, 4.706, 7.299], [1.284, 9.082, 1.704], [1.321, 0.861, 5.491], [7.893, 2.083, 7.516], [4.224, 3.449, 13.446], [2.101, 11.799, 9.148], [10.609, 8.493, 6.331], [9.244, 14.022, 9.746], [0.134, 7.596, 5.099], [13.605, 1.764, 2.314], [5.308, 4.744, 10.1], [13.366, 3.401, 6.295], [12.151, 9.948, 10.253], [13.566, 7.738, 9.137], [3.019, 8.382, 8.064], [9.585, 8.499, 13.31], [13.474, 11.466, 6.815], [7.238, 14.567, 3.865], [4.65, 0.649, 8.713], [6.575, 11.475, 1.696], [6.153, 12.754, 7.606], [12.428, 11.72, 14.39], [11.948, 0.386, 6.937], [7.965, 2.772, 12.183], [13.354, 13.36, 10.719], [3.186, 7.268, 13.695], [7.104, 10.681, 5.814], [10.303, 12.354, 4.158], [4.714, 13.495, 4.165], [5.273, 9.725, 0.034]]}}, "structure_relaxed_by_dft": {"cubic_cell_side_angstrom": 14.676, "positions_angstrom": {"Ge": [[4.792, 5.225, 0.536], [3.364, 1.094, 3.833], [3.779, 7.836, 10.971], [3.299, 10.477, 11.106], [7.891, 14.562, 6.473], [4.817, 4.514, 7.422], [2.131, 4.929, 13.167], [1.397, 11.426, 2.798], [11.601, 0.39, 9.66], [3.521, 13.652, 10.398], [9.72, 10.63, 7.394], [11.988, 9.568, 12.808], [10.571, 9.342, 4.149], [6.373, 9.862, 8.974], [2.538, 8.859, 5.395], [7.53, 12.952, 14.531], [11.429, 13.554, 12.844], [10.191, 6.167, 12.297], [1.161, 3.205, 2.01], [9.357, 6.025, 2.741], [2.427, 3.182, 9.947], [9.445, 3.467, 5.987], [6.994, 6.584, 9.929], [2.305, 3.106, 5.727], [0.4, 0.693, 11.334], [8.212, 4.992, 0.815], [12.77, 11.544, 4.154], [12.313, 3.552, 3.764], [9.523, 4.18, 13.602], [4.874, 6.963, 6.86], [9.936, 12.017, 11.349], [12.117, 1.409, 12.975], [9.893, 13.255, 7.267], [13.47, 8.799, 6.797], [2.764, 10.637, 0.06], [7.445, 1.498, 14.481], [3.553, 13.561, 6.887]], "Se": [[8.729, 10.147, 9.612], [2.691, 12.693, 1.273], [14.442, 1.854, 13.286], [14.248, 12.959, 2.976], [6.763, 6.466, 14.363], [11.657, 2.449, 10.815], [6.219, 8.394, 11.298], [0.535, 1.728, 9.232], [2.429, 11.222, 4.96], [2.308, 4.536, 7.682], [9.302, 6.034, 10.063], [1.457, 4.548, 3.969], [7.079, 7.653, 7.734], [0.65, 4.933, 0.443], [4.606, 2.75, 5.22], [11.23, 2.904, 14.654], [2.483, 0.046, 12.227], [1.572, 10.936, 12.713], [5.069, 12.168, 11.407], [2.995, 1.783, 1.51], [5.802, 14.55, 13.99], [1.118, 5.038, 11.067], [8.12, 11.411, 12.861], [12.619, 9.508, 2.932], [10.336, 2.245, 4.135]], "Te": [[4.559, 7.625, 4.333], [9.421, 14.585, 0.577], [8.151, 5.468, 4.964], [13.76, 7.734, 13.366], [12.688, 5.79, 11.745], [6.68, 3.111, 1.752], [11.916, 5.751, 2.416], [8.635, 8.522, 2.643], [11.281, 4.385, 7.618], [1.264, 9.123, 1.613], [1.304, 0.718, 5.516], [7.743, 2.272, 7.574], [4.131, 3.344, 13.316], [2.023, 11.902, 9.154], [11.048, 7.797, 6.243], [9.155, 14.126, 9.893], [0.332, 7.549, 5.096], [13.65, 1.818, 2.364], [5.296, 4.629, 10.067], [13.509, 4.129, 6.004], [12.136, 10.075, 10.227], [14.309, 8.509, 9.251], [3.161, 8.637, 7.907], [9.671, 8.417, 13.404], [13.531, 11.367, 6.638], [7.242, 0.042, 3.928], [4.517, 0.733, 8.731], [6.53, 11.454, 1.734], [6.205, 12.885, 7.667], [12.432, 11.632, 14.41], [11.878, 0.362, 7.117], [7.87, 2.731, 12.275], [13.373, 13.394, 10.784], [3.204, 7.284, 13.638], [7.297, 10.815, 6.044], [10.202, 12.032, 4.278], [4.751, 13.552, 4.123], [5.236, 9.694, 0.098]]}}, "structure_as_vasp_had_left_it": {"cubic_cell_side_angstrom": 14.681, "positions_angstrom": {"Ge": [[4.804, 5.217, 0.516], [3.356, 1.032, 3.857], [3.846, 7.81, 10.973], [3.338, 10.453, 11.13], [7.916, 14.588, 6.486], [4.878, 4.495, 7.443], [2.14, 4.9, 13.174], [1.443, 11.435, 2.861], [11.65, 0.434, 9.639], [3.572, 13.64, 10.46], [9.724, 10.668, 7.309], [11.998, 9.64, 12.935], [10.443, 9.487, 3.992], [6.374, 9.9, 9.0], [2.49, 8.854, 5.466], [7.565, 12.986, 14.43], [11.385, 13.618, 12.839], [10.229, 6.247, 12.329], [1.178, 3.193, 2.047], [9.284, 6.073, 2.763], [2.489, 3.137, 9.975], [9.405, 3.483, 5.95], [7.06, 6.623, 9.921], [2.342, 3.092, 5.735], [0.423, 0.633, 11.347], [8.23, 5.015, 0.794], [12.788, 11.533, 4.21], [12.306, 3.561, 3.774], [9.574, 4.228, 13.596], [4.85, 6.957, 6.919], [10.006, 12.018, 11.271], [12.133, 1.444, 12.941], [9.953, 13.312, 7.243], [13.327, 8.694, 6.712], [2.772, 10.627, 0.074], [7.495, 1.532, 14.392], [3.606, 13.55, 6.942]], "Se": [[8.77, 10.159, 9.549], [2.704, 12.688, 1.291], [14.466, 1.8, 13.297], [14.298, 12.962, 3.079], [6.76, 6.442, 14.302], [11.737, 2.502, 10.782], [6.277, 8.426, 11.304], [0.627, 1.645, 9.238], [2.454, 11.233, 5.031], [2.354, 4.496, 7.701], [9.376, 6.068, 10.074], [1.47, 4.545, 3.996], [7.073, 7.7, 7.729], [0.664, 4.902, 0.45], [4.621, 2.688, 5.182], [11.286, 2.946, 14.637], [2.475, 14.641, 12.292], [1.582, 10.887, 12.724], [5.112, 12.142, 11.457], [2.999, 1.745, 1.545], [5.862, 14.591, 13.833], [1.108, 4.947, 11.081], [8.196, 11.408, 12.806], [12.541, 9.582, 2.853], [10.327, 2.243, 4.115]], "Te": [[4.506, 7.622, 4.391], [9.452, 14.606, 0.522], [7.957, 5.362, 4.885], [13.643, 7.828, 13.861], [12.812, 5.956, 12.032], [6.718, 3.094, 1.695], [11.859, 5.784, 2.483], [8.5, 8.556, 2.555], [11.215, 4.624, 7.482], [1.313, 9.121, 1.682], [1.301, 0.721, 5.552], [7.775, 2.283, 7.616], [4.124, 3.299, 13.337], [2.108, 11.911, 9.152], [10.852, 7.914, 6.042], [9.192, 14.168, 9.881], [0.269, 7.627, 4.938], [13.651, 1.824, 2.375], [5.343, 4.679, 10.096], [13.491, 4.081, 6.034], [12.167, 9.871, 10.294], [13.651, 7.705, 9.101], [3.055, 8.548, 7.988], [9.638, 8.486, 13.426], [13.491, 11.279, 6.729], [7.228, 0.119, 3.949], [4.602, 0.709, 8.816], [6.555, 11.532, 1.657], [6.25, 12.861, 7.673], [12.418, 11.774, 14.467], [11.907, 0.467, 7.094], [7.955, 2.792, 12.21], [13.365, 13.385, 10.766], [3.223, 7.259, 13.634], [7.289, 10.83, 5.97], [10.249, 12.178, 4.236], [4.792, 13.523, 4.139], [5.257, 9.703, 0.085]]}}, "notes_on_the_results": {"why_null": "Values of tauc_gap_ev that aren't known to be sound are left out. Values of youngs_modulus_gpa, bulk_modulus_gpa, shear_modulus_gpa, electronic_dielectric_constant and static_dielectric_constant that aren't known to be sound are left out."}, "run_times": ["melt and quench on a learned NEP in LAMMPS, and an anneal on PET-MAD-S 1.6, 6 runs (100 atoms): 743 to 975 s each on 4 vCPUs (AMD EPYC, Intel Xeon).", "r²SCAN+rVV10 relaxation in our DFT code, 6 runs (100 atoms): 68 to 236 s each on 8 vCPUs (AMD EPYC).", "r²SCAN optical spectrum and HSE06 levels in our DFT code, 6 runs (100 atoms): 117 to 286 s each on 16 vCPUs (AMD EPYC, Intel Xeon)."]}